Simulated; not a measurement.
{"step": "Ru(C2H4)Cp(CO)2* → RuCp(CO)2* + C2H4*", "abbreviations": {"Cp": "cyclopentadienyl, C5H5"}, "face": "Ru(10-15)", "about": "Part of a network of reactions for the thermal atomic layer deposition of Ru on itself. The slab was cut from the crystal at rev-vdW-DF2's lattice (a = 2.711, c = 4.276 Å), and is 7.2 Å thick, with its lowest 50% of atoms held. It has narrow (0001) terraces, between steps of both close-packed sorts. In rev-vdW-DF2's tests of this slab with Cl, CO and an adatom, a finer k-mesh than the energies' moved an energy of adsorption by up to 0.01 eV (0.6%), a wider cell (where the site was the same) by 0.01 eV (0.6%), and more held layers by 0.13 eV (7.0%), where the percentages are of those energies' mean size.", "method": "Plane-wave PAW DFT in our DFT code. rev-vdW-DF2 made the structures and vibrations, from starts that learned potentials proposed, and r²SCAN+rVV10, optB88-vdW and RPBE are single points on those structures. optB88-vdW is close kin to rev-vdW-DF2, so their agreement shows little, and RPBE has no dispersion, so it binds large fragments too weakly. A star marks what is adsorbed. Each fragment is alone in its cell on a clean face, where a film that grows is crowded and rough. Energies are electronic, with no zero-point energy unless they say so. The slab is Ru100, with its lowest 50 atoms held, in a cell of 1.69 nm² by 22.5 Å, with a dipole correction. Its k-mesh is 2×2 shifted for structures and 2×2 shifted for energies, which are extrapolated from a Gaussian smearing of 0.2 eV. Each energy had a search for lower electronic states. rev-vdW-DF2's also tested for a magnet, and the other methods have spin only where it found one. Wavenumbers are with the slab held still, so by the reduced mass the stretch of a bond to one of its atoms is too low, by up to about half where that atom is much the lighter. Reactants and products are each at their lowest found, and apart, from runs that aren't among those timed here. Atoms count as bonded within 1.22 times the sum of their covalent radii plus 0.1 Å, and hollows of different stacking aren't told apart.", "search": "The learned potential PET-MAD began 32 scans, and refined the lowest, which it also tried at 24 other places. Another learned potential climbed from 32 copies of the lowest tops. DFT tried 2 of the lowest paths, and a lower one may exist. Moves between sites and conformers are taken to be faster than the step. One calculator jumped between all these structures, which is the likely cause of any warning on its trajectory's energy.", "known_errors": ["Against 15 barriers of small molecules on Ru, Rh, Ir and NiAl, derived from measurements (three are those of functionals that match molecular beams, one of them RPBE), the mean absolute error was 0.41 eV (46% of the mean size) in rev-vdW-DF2, 0.50 (55%) in r²SCAN+rVV10, 0.35 (39%) in optB88-vdW and 0.16 (18%) in RPBE. On average rev-vdW-DF2 put the 7 from the gas 0.56 eV (77%) too low, the 5 splittings on the surface 0.29 eV (31%) too low and the 3 recombinations 0.28 eV (22%) too high. In rev-vdW-DF2, 29 differences between them of over 0.2 eV (0.87 on average) were 58% off, and 86% had the right sign. So rev-vdW-DF2 missed our pass mark (0.2 eV and 25%, with differences under 50% off and 85% right in sign). RPBE met it. Trends between faces are barely tested. No measured case had a halogen, a precursor or a large ligand, or was on Mo or a silicide.", "In all 26 whole reactions that were checked against tabulated enthalpies (of metal halides, carbonyls and RuO₄), all four methods put the way from the gaseous precursor to the film too far uphill, by a mean 1.6 to 1.9 eV a molecule (47% to 57% of the mean size). Their spread doesn't show this error, and how it's shared among the steps is unknown.", "A random 162 steps were searched again on PET-MAD alone, about three times as hard and from another seed. In rev-vdW-DF2 its top was over 0.1 eV lower (about 14% of a typical barrier) in 24, and that much higher in 11. Only 10 of the lower ones were converged saddles that lead to the products, and those were at most 0.5 eV lower.", "As a test of the program alone, VASP made r²SCAN+rVV10 single points on the same structures for 1099 steps of smaller fragments without spin. Its barriers differed from our DFT code's by a mean 0.004 eV (0.6% of their mean size), and by at most 0.03."], "outcome": "The top is a saddle that was converged on DFT's forces, with a negative curvature along its mode. DFT relaxations from its two sides gave the structures before and after it. Those could stop at 0.05 eV/Å, so either may be a shelf and no true minimum. The saddle's mode hardly changes the reacting Ru–C distance, so it's mainly another motion, such as a turn, a slide or an approach to the slab.", "top_above_the_reactants_eV": {"rev-vdW-DF2": 0.07, "r²SCAN+rVV10": 0.11, "optB88-vdW": 0.03, "RPBE": -0.06, "range": "0.17 eV, of values near zero (0.08 eV without RPBE)"}, "reaction_energy_eV": {"rev-vdW-DF2": -0.79, "r²SCAN+rVV10": -0.63, "optB88-vdW": -0.92, "RPBE": -1.4, "range": "0.77 eV, 82% of their mean size (0.29 eV without RPBE)", "signs": "agree"}, "rates": {"about": "By transition-state theory, at kT/h over the highest in free energy of the top and the two sides, with no tunnelling, diffusion or count of equivalent paths. Where two fragments meet, a constant is per site, and is to be multiplied by both coverages. The adsorbate's atoms vibrate harmonically on a rigid slab, with imaginary modes and those under 50 cm⁻¹ raised to that, which understates the entropy of what is loosely bound.", "°C": [200, 300, 400], "forward": {"rev-vdW-DF2_zero_point_change_to_the_top_eV": -0.01, "rev-vdW-DF2_prefactor_over_the_top_at_300_°C_per_s": "6.5e+12", "log10_rate_constant_per_s": {"rev-vdW-DF2": [12.1, 12.2, 12.4], "r²SCAN+rVV10": [11.7, 11.9, 12.1], "optB88-vdW": [12.5, 12.6, 12.7], "RPBE": [13.0, 13.1, 13.1], "range": [1.3, 1.2, 1.0], "range_without_RPBE": [0.8, 0.7, 0.6]}}, "backward": {"rev-vdW-DF2_zero_point_change_to_the_top_eV": 0.0, "rev-vdW-DF2_prefactor_over_the_top_at_300_°C_per_s": "2.3e+11", "log10_rate_constant_per_s": {"rev-vdW-DF2": [2.2, 3.8, 4.9], "r²SCAN+rVV10": [3.5, 4.9, 5.8], "optB88-vdW": [1.3, 3.0, 4.2], "RPBE": [-3.5, -0.8, 1.1], "range": [7.0, 5.7, 4.7], "range_without_RPBE": [2.2, 1.9, 1.6]}}}, "in_rev-vdW-DF2": {"apart": {"Ru(C2H4)Cp(CO)2*": "Ru to 5 Ru; C to 1 Ru (×6); C to 2 Ru (×2); O to 1 Ru (×2); C to 3 Ru", "RuCp(CO)2*": "Ru to 5 Ru; C to 1 Ru (×7)", "C2H4*": "C to 1 Ru; C to 2 Ru"}, "along_the_path": {"before": {"eV_against_the_top_on_the_structures_mesh": -0.07, "parting_Ru1–C2_Å": 2.45, "bonded": "Ru to 5 Ru; C to 1 Ru (×6); C to 2 Ru (×2); O to 1 Ru (×2); C to 3 Ru"}, "top": {"eV_against_the_top_on_the_structures_mesh": 0.0, "parting_Ru1–C2_Å": 2.53, "bonded": "Ru to 5 Ru; C to 1 Ru (×7); C to 2 Ru; C to 3 Ru; O to 1 Ru"}, "after": {"eV_against_the_top_on_the_structures_mesh": -0.32, "parting_Ru1–C2_Å": 3.94, "bonded": "Ru to 5 Ru; C to 1 Ru (×7); C to 2 Ru (×2); H to 1 Ru"}}, "at_the_top": {"bonds_to_the_slab_Å": {"Ru1–Ru(s)": [2.63, 2.67, 2.68, 2.68, 2.83], "C2–Ru(s)": [2.15], "C5–Ru(s)": [2.3, 2.31], "C8–Ru(s)": [2.34], "C10–Ru(s)": [2.18], "C12–Ru(s)": [2.19], "C14–Ru(s)": [2.34], "C16–Ru(s)": [2.16], "C18–Ru(s)": [2.06], "C20–Ru(s)": [2.08, 2.22, 2.4], "O21–Ru(s)": [2.25]}, "own_bonds_Å": {"Ru1–C2": 2.53, "C2–C5": 1.47, "Ru1–C10": 2.5, "C8–C10": 1.48, "C10–C12": 1.47, "C12–C14": 1.47, "C8–C16": 1.43, "C14–C16": 1.43, "Ru1–C18": 2.0, "C18–O19": 1.21, "Ru1–C20": 1.99, "C20–O21": 1.24}, "bader_charge_e": -1.41, "bader_charges_e": {"Ru1": 0.42, "C2": -0.22, "C5": -0.26, "C8": -0.09, "C10": -0.19, "C12": -0.12, "C14": -0.1, "C16": -0.12, "C18": 0.6, "O19": -1.11, "C20": 0.42, "O21": -1.08}, "work_function_eV": {"clean": 4.87, "with_it": 4.44}, "d_band_centre_of_the_bonded_atoms_when_clean_eV": -1.43, "largest_move_of_a_slab_atom_Å": 0.2, "wavenumbers_cm-1": "65i 74 83 98 120 122 136 152 167 181 188 217 261 265 272 307 332 361 366 370 381 406 415 503 540 569 601 698 719 737 746 765 798 843 846 856 888 924 955 987 998 1024 1042 1073 1169 1185 1242 1283 1337 1347 1358 1369 1446 1611 2703 2759 2898 3003 3025 3086 3088 3116 3127", "structure_Å": "Ru1 0.00 0.00 0.78; C2 2.15 -0.49 2.01; H3 1.16 -0.76 2.45; H4 2.59 0.36 2.55; C5 3.04 -1.64 1.76; H6 4.01 -1.59 2.27; H7 2.53 -2.62 1.84; C8 -0.79 3.29 1.74; H9 -1.85 3.06 1.75; C10 0.27 2.27 1.81; H11 0.08 1.37 2.46; C12 1.54 3.00 1.91; H13 2.45 2.62 2.37; C14 1.19 4.43 1.94; H15 1.91 5.22 2.16; C16 -0.23 4.57 2.05; H17 -0.77 5.45 2.40; C18 -1.97 -0.01 1.13; O19 -2.76 0.48 1.90; C20 0.05 -1.96 0.45; O21 0.15 -2.93 1.22; Ru(s) -0.69 1.06 -1.52; Ru(s) 0.65 -1.35 -1.45; Ru(s) -1.98 -1.19 -0.57; Ru(s) 1.31 2.16 -0.11; Ru(s) 2.69 -0.24 -0.05; Ru(s) 3.97 -2.62 -0.10; Ru(s) 0.03 4.50 -0.09; Ru(s) -0.71 -3.68 -0.72"}}, "notes": ["Whatever has over nine atoms other than H is in a wider cell than the rest. Each energy is taken against its own cell's clean slab.", "In RPBE the top lies below the reactants or the products, so the barrier is only the rise to the higher of those."], "doubts": ["Some of these results are doubtful; see the notes after them."], "notes_on_the_results": {"doubts": ["Ru(C2H4)Cp(CO)2* has a ring that lies on the slab, and holds its Ru by only one carbon, so it's well on the way to splitting.", "RuCp(CO)2* has a ring that lies on the slab, and holds its Ru by only one carbon, so it's well on the way to splitting."]}, "run_times": ["a search for a fragment's poses with the learned potential PET-MAD (121 atoms): 1,828 s on 16 vCPUs (Intel Xeon).", "a search for a step's saddles with the learned potential PET-MAD (121 atoms): 1,865 s on 16 vCPUs (Intel Xeon).", "rev-vdW-DF2 search for a saddle and its ends in our DFT code, with the learned potential PET-MAD choosing the steps (121 atoms): 7,411 s on 16 vCPUs (Intel Xeon).", "rev-vdW-DF2 relaxation of a slab in our DFT code (100 atoms): 60 s on 16 vCPUs (AMD EPYC).", "rev-vdW-DF2 single point on a slab in our DFT code, with a search for lower electronic states, 3 runs (100 to 121 atoms): 82 to 1,038 s each on 16 vCPUs (AMD EPYC, Intel Xeon).", "r²SCAN+rVV10 single point on a slab in our DFT code, with a search for lower electronic states, 2 runs (100 to 121 atoms): 312 to 348 s each on 16 vCPUs (AMD EPYC).", "optB88-vdW single point on a slab in our DFT code, with a search for lower electronic states, 2 runs (100 to 121 atoms): 65 to 192 s each on 16 vCPUs (AMD EPYC, Intel Xeon).", "RPBE single point on a slab in our DFT code, with a search for lower electronic states, 2 runs (100 to 121 atoms): 55 to 100 s each on 16 vCPUs (AMD EPYC, Intel Xeon).", "searches for saddles and their ends with a learned potential, and not DFT (121 atoms): 60 s on one shared H100.", "rev-vdW-DF2 force constants of an adsorbate by finite differences in our DFT code, 4 runs (121 atoms): 1,449 to 2,171 s each on 16 vCPUs (AMD EPYC, Intel Xeon)."]}